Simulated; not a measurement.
{"formula": "LaNi2Ge2", "space_group": "P4/nmm", "property": "electric field gradients and quadrupole couplings", "method": {"name": "r²SCAN", "program": "our DFT code", "known_error": "In our tests on 74 crystals, 83 quadrupole couplings of various elements lay typically 10% from the measured ones, and within 25% four times in five, though small ones can be far off."}, "notes": ["The gradients are for atoms at rest. Vzz is the tensor's principal value of largest size. A coupling is the size of eQVzz/h, for the isotope's tabulated quadrupole moment Q (Stone, IAEA, INDC(NDS)-0833, 2021). A site's number counts its element's sites in the structure's order."], "caution": "Some of these results are doubtful; see the notes after them.", "values": {"sites": {"La": {"Vzz_1e21_V_per_m2": 3.52, "asymmetry": 0.0, "Vzz_axis": "along c", "isotope": "139La", "quadrupole_coupling_size_MHz": 17.5, "highest_NQR_line_MHz": 3.76}, "Ni1": {"Vzz_1e21_V_per_m2": 0.34, "asymmetry": 0.0, "isotope": "61Ni", "quadrupole_coupling_size_MHz": 1.34, "highest_NQR_line_MHz": 0.671}, "Ni2": {"Vzz_1e21_V_per_m2": -1.69, "asymmetry": 0.0, "isotope": "61Ni", "quadrupole_coupling_size_MHz": 6.63, "highest_NQR_line_MHz": 3.32}, "Ge1": {"Vzz_1e21_V_per_m2": -10.6, "asymmetry": 0.0, "isotope": "73Ge", "quadrupole_coupling_size_MHz": 50.2, "highest_NQR_line_MHz": 8.36}, "Ge2": {"Vzz_1e21_V_per_m2": 1.56, "asymmetry": 0.0, "isotope": "73Ge", "quadrupole_coupling_size_MHz": 7.39, "highest_NQR_line_MHz": 1.23}}}, "structure": {"origin_choice": 2, "cell": {"a": 4.197, "c": 9.69}, "sites": [["La", "2c", 0.25, 0.25, 0.2492], ["Ni", "2a", 0.75, 0.25, 0], ["Ni", "2c", 0.25, 0.25, 0.6227], ["Ge", "2b", 0.75, 0.25, 0.5], ["Ge", "2c", 0.25, 0.25, 0.8762]], "relaxed_in": "r²SCAN", "starting_structure": "a calculated one from the Open Quantum Materials Database"}, "ground_state": {"method": "r²SCAN", "program": "our DFT code", "energy_above_hull_meV_per_atom": 0, "magnetic_order": "none"}, "notes_on_the_results": {"notes": ["The gradient at Ni1 and Ni2 is less sure than the known error says. In our repeats of gradients over 0.3 × 10²¹ V/m² that passed our other checks, our DFT code's and VASP's sizes differed by over a quarter at 17 of 48 sites of Ni and 12 of 44 of Ir, against 4% of all others.", "At Ni1, Ni2, Ge1 and Ge2, a coarser mesh of k-points may change the gradient by up to a quarter, or by 0.04 × 10²¹ V/m² where it is small."]}, "run_times": {"this_property": ["Our DFT code, r²SCAN single point with electric field gradients, 2 runs (10 atoms): 15 s (1,152 k-points) and 27 s (2,352 k-points) on 16 vCPUs (AMD EPYC)."]}}